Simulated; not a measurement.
{"formula": "C12H30IN6NaO6", "space_group": "R-3", "property": "refractive index and optical absorption", "method": {"name": "r²SCAN+rVV10 by independent particles, moved to HSE06's gap, without excitons, local fields, phonons or spin–orbit coupling", "program": "dft", "known_error": "In our tests on three crystals of molecules or rare-gas atoms the refractive index was 6 to 9% too high, partly because their relaxed cells are denser than the measured ones."}, "notes": ["If p, d or f levels of I form a band edge, spin–orbit coupling mixes them, which can brighten a weak or forbidden transition, though not one that parity forbids, and can shrink the spread between polarisations.", "The onsets rest on HSE06's gap, which is too narrow in such crystals, and leave out excitons, which lower a real edge and so take back much of that error, or reverse it. In our two tests, that gap lay 0.3 and 0.4 eV above the measured edge of absorption.", "The remaining notes are on the crystal's structure and ground state.", "In a crystal of molecules, the gap in r²SCAN+rVV10 was typically 35 to 45% narrower than by G₀W₀ in our tests.", "With spin–orbit coupling a gap in r²SCAN+rVV10 is usually too narrow, so it needn't be nearer the real one than the gap without."], "caution": "Some of these results are doubtful; see the notes after them.", "structure": {"cell": {"a": 10.838, "c": 14.215}, "sites": [["Na", "3a", 0, 0, 0], ["C", "18f", 0.0266, 0.1457, 0.2431], ["C", "18f", 0.0273, 0.148, 0.7875], ["O", "18f", 0.0321, 0.1735, 0.8859], ["N", "18f", 0.0474, 0.2831, 0.2108], ["H", "18f", 0.0324, 0.5608, 0.0958], ["H", "18f", 0.0252, 0.1448, 0.3203], ["H", "18f", 0.0353, 0.2673, 0.8923], ["H", "18f", 0.0458, 0.245, 0.7506], ["H", "18f", 0.0454, 0.4431, 0.8067], ["I", "3b", 0, 0, 0.5]], "relaxed_in": "r²SCAN+rVV10", "starting_structure": "a measured one from the Crystallography Open Database"}, "values": {"refractive_index_at_long_wavelengths": 1.63, "electronic_permittivity": 2.66, "refractive_index_at_589_nm": 1.65, "birefringence_at_long_wavelengths": 0.005, "birefringence_at_589_nm": 0.005, "abbe_number": 47, "onset_of_direct_absorption_at_1_per_μm_eV": 5.12, "onset_above_band_gap_eV": 0.17, "onset_of_direct_absorption_at_10_per_μm_eV": 6.37, "direct_absorption_at_589_nm_per_μm": 0, "efficiency_of_an_ideal_solar_cell_0.5_μm_thick_by_direct_absorption_percent": 0.0}, "ground_state": {"method": "r²SCAN+rVV10", "program": "dft", "energy_above_hull_meV_per_atom": 134, "magnetic_order": "none"}, "notes_on_the_results": {"notes": ["Every transition is moved up by 0.83 eV, which makes the least direct gap 4.96 eV, as in HSE06. That is also its band gap.", "The transition across r²SCAN+rVV10's least direct gap, at Γ, is weak: its Kane energy 2|p|²/m is 0.28 eV, as a mean over polarisations (0.00 across c and 0.83 along c). The first transition at that point whose mean Kane energy is 1 eV or more lies 1.61 eV higher.", "Some polarisation reaches 1 per μm at 5.01 eV, and at 5.14 eV all of them do, a spread of 0.13 eV. By axis, it is first reached at 5.14 eV across c and 5.01 eV along c.", "Up to 12 eV, the mean ε₂, smoothed by 0.1 eV, has peaks of 1.7 at 8.5 eV and 1.9 at 10.2 eV.", "Spin–orbit coupling, which is left out, narrows the least direct gap by 0.23 eV, and may move the onsets by as much."]}, "run_times": {"this_property": ["HSE06 single point with band energies (56 atoms, 3×3×3 k-mesh, bands at 3 k-points): 25 s on 16 vCPUs (AMD EPYC).", "r²SCAN+rVV10 single point with independent-particle optics (56 atoms, 50 k-points, 210 bands, k·p interpolation between the k-points): 59 s on 16 vCPUs (Intel Xeon).", "r²SCAN+rVV10 single point with independent-particle optics (56 atoms, 50 k-points, 1 k-point for the optics, 81 empty bands): 33 s on 16 vCPUs (Intel Xeon).", "Together these used 31 vCPU-minutes."]}}